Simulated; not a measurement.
{"title": "Diffusion of Ga through RhAl, by Al vacancies", "series": ["Ga in intermetallic compounds, on a host atom's site", "Guests in RhAl, on the Al site"], "method": "Plane-wave PAW DFT in our DFT code, in a neutral periodic cell of the ideal crystal, of fixed size, at 0 K, with no zero-point energy or spin–orbit coupling. The learned potential PET-OMat-S 1.0 proposed starting structures, and gives none of the values. r²SCAN relaxed them with quicker settings: a 2×2×2 k-mesh, a smearing of 0.2 eV, coarser grids, larger cores for a host's late metals, and plane waves that fade out around 390 eV. r²SCAN's energies are single points at those structures, on a 8×8×8 mesh (interpolated from a coarser one) with that cutoff at 450 eV and a search for lower electronic and magnetic states, and are extrapolated from a smearing of 0.1 eV to none. PBEsol, RPBE and optB86b-vdW gave single points on the coarse mesh, with spin only where r²SCAN has moments and with those structures stretched to each one's own lattice, and take r²SCAN's correction for the mesh.", "search": "The potential found 7 forms and tried 60 paths between them. r²SCAN then made 8 relaxations, screened the saddles that could matter by single points, and made 2 climbing-image elastic bands, from bent starts. No saddle's vibrations were calculated. The search allows one vacancy, within 5.4 Å of the guest, and at most one host atom on a wrong site, so it leaves out clusters of vacancies. This is diffusion through the perfect lattice, while in a real film grain boundaries are often much faster.", "definitions": "The migration barrier is the highest saddle of the lowest path found on which the guest can travel without end, over the defect's lowest form. The pair has to travel as a whole, so the vacancy must also get round the guest, or leave it and come back. A binding energy is positive where the two attract. The activation energies are the highest saddle over the lone guest on its site, with and without the cost of making the vacancy, and hold at low temperature while few guests are paired. But where a vacancy costs less than the binding energy, most guests on these sites are paired in equilibrium, so the one with equilibrium vacancies counts from the pair, and equals the migration barrier. Clusters aren't allowed for. A guest that prefers another sort of site has to pay that difference too. A removed host atom goes to a reservoir at either of two limits. Each is where the host meets that pure element (face-centred cubic Rh; face-centred cubic Al) or, if that comes first, where the other element's vacancies cost nothing. Each method has its own limits, which are named as in r²SCAN. These are outer bounds, which ignore antisites, the host's other compounds and any that the guest would form. A relaxation volume is by how much the defect would swell a free crystal, and directions are on the conventional cell's three axes.", "known_errors": "Against measurements, the main method's activation energies with equilibrium vacancies, taken at a pure element's chemical potential or midway between the two and not at these records' narrower limits, were 51% off on average (2.25 eV, and at worst 101% too high, for Mo in MoSi₂) for 10 cases in TiC, ZrC, NbC, NiAl, MoSi₂, TiSi₂, CoSi₂ and TiN, and 9 were too high. That misses our mark for the values. The other functionals erred alike. The cell's size and the search's limits explain a part. The rest, which wasn't tested, is probably that real samples are off stoichiometry, and diffuse by clusters of defects or along boundaries. So diffusion in a real film may be many decades faster. The barrier wasn't checked apart from the other terms. In tests, a final mesh 1.6 times as dense moved 9 barriers by 0.01 eV on average (0.4% of their size, and 0.03 eV at most), and 21 vacancies' formation energies by 0.03 eV on average (1.4% of their size, and 0.13 eV at most). Cells of twice the size moved 14 barriers by 0.09 eV on average (3.0% of their size, and 0.39 eV at most), and 12 vacancies' formation energies by 0.07 eV on average (2.3% of their size, and 0.29 eV at most). VASP in our DFT code's place moved 7 barriers by 0.01 eV on average (0.3% of their size, and 0.02 eV at most), and 4 vacancies' formation energies by 0.01 eV on average (0.3% of their size, and 0.02 eV at most). The search can miss a lower path or form. Of 53 routes that a test searched again, twice as hard and with other potentials, 4 ended with a saddle or a resting form over 0.1 eV lower, and 2 with one that much higher, by up to 23% of the barrier. Binding energies are less sure in proportion. The denser mesh moved 7 of them by 0.03 eV on average (9% of their size, and 0.06 eV at most), and the larger cells moved 10 by 0.04 eV (10%, and 0.14 eV at most).", "host": {"name": "RhAl", "structure": "CsCl type", "space_group": "Pm-3m (221)", "r²SCAN lattice constants, Å": [2.979, 2.979, 2.979], "r²SCAN bulk modulus, GPa": 213, "supercell": "108 sites, at least 12.64 Å from their images", "formation energy, eV per atom": {"r²SCAN": -1.16, "PBEsol": -1.09, "RPBE": -1.06, "optB86b-vdW": -1.07}, "r²SCAN mean Bader charges, e": {"Rh": -2.15, "Al": 2.15}, "r²SCAN chemical potentials, in eV from the pure elements'": {"Rh-rich (where Al vacancies cost nothing)": {"Rh": -0.2, "Al": -2.13}, "Al-rich (where Rh vacancies cost nothing)": {"Rh": -1.98, "Al": -0.34}}}, "values": {"migration barrier, eV": {"r²SCAN": 2.22, "PBEsol": 2.14, "RPBE": 1.95, "optB86b-vdW": 1.99}, "vacancy's formation energy, eV": {"against pure Al": {"r²SCAN": 2.13, "PBEsol": 2.22, "RPBE": 1.89, "optB86b-vdW": 2.02}, "Rh-rich (where Al vacancies cost nothing)": {"r²SCAN": 0.0, "PBEsol": 0.05, "RPBE": 0.0, "optB86b-vdW": 0.0}, "Al-rich (where Rh vacancies cost nothing)": {"r²SCAN": 1.78, "PBEsol": 1.98, "RPBE": 1.59, "optB86b-vdW": 1.73}}, "activation energy with equilibrium vacancies, eV": {"Rh-rich (where Al vacancies cost nothing)": {"r²SCAN": 2.22, "PBEsol": 2.14, "RPBE": 1.95, "optB86b-vdW": 1.99}, "Al-rich (where Rh vacancies cost nothing)": {"r²SCAN": 3.88, "PBEsol": 4.02, "RPBE": 3.43, "optB86b-vdW": 3.61}}, "binding energy of the lowest pair, eV": {"r²SCAN": 0.12, "PBEsol": 0.11, "RPBE": 0.11, "optB86b-vdW": 0.11}, "activation energy at a fixed concentration of vacancies, eV": {"r²SCAN": 2.1, "PBEsol": 2.04, "RPBE": 1.84, "optB86b-vdW": 1.88}, "r²SCAN binding energy of a pair 5.16 Å apart, partly with the quicker settings, eV": -0.01, "the path's highest hop that moves the guest": {"in which": "the guest moves 2.82 Å", "its top over the lowest pair, eV": {"r²SCAN": 1.81, "PBEsol": 1.79, "RPBE": 1.57, "optB86b-vdW": 1.64}}, "directions": "That barrier is for travel in all three dimensions.", "agreement": "r²SCAN, PBEsol, RPBE and optB86b-vdW put the migration barrier from 1.95 to 2.22 eV, a spread of 12% of r²SCAN's value."}, "rates": {"about": "Each is log₁₀ of a rate in s⁻¹, as ν exp(−E/kT) with that functional's energy. ν is 7 THz, the frequency in a sine-shaped well of the limiting hop's r²SCAN height, length and mass. That leaves out the entropy and the number of equivalent hops, which can add two or more decades, and an error of 0.1 eV is 0.75 decades at 400 °C.", "one pair's passages over the highest saddle": {"100 °C": {"r²SCAN": -17.1, "PBEsol": -16.1, "RPBE": -13.5, "optB86b-vdW": -14.0}, "400 °C": {"r²SCAN": -3.8, "PBEsol": -3.2, "RPBE": -1.8, "optB86b-vdW": -2.0}, "800 °C": {"r²SCAN": 2.4, "PBEsol": 2.8, "RPBE": 3.7, "optB86b-vdW": 3.5}}}, "the lowest form, in r²SCAN": {"form": "The guest is on a site of Al, 0.08 Å from its centre. Empty site: Al (2.9 Å from the guest).", "guest's nearest atoms' distances, Å": {"Rh": [2.55, 2.55, 2.55, 2.55, 2.63, 2.63, 2.63, 2.63], "Al": [2.98, 2.98, 2.98, 2.98, 3.06]}, "guest's Bader charge, e": 0.58, "guest's Bader volume, Å³": 11.3, "guest's moment, μB": 0.0, "relaxation volume, Å³": -5.6, "atoms around the guest (x y z from it, Å)": "Rh -1.50 -1.41 1.50; Rh 1.50 -1.41 -1.50; Rh 1.50 -1.41 1.50; Rh -1.50 -1.41 -1.50; Rh 1.49 1.58 -1.49; Rh -1.49 1.58 1.49; Rh -1.49 1.58 -1.49; Rh 1.49 1.58 1.49; Al 2.98 0.07 0.00; Al -2.98 0.07 0.00; Al 0.00 0.07 -2.98; Al 0.00 0.07 2.98; Al 0.00 3.06 0.00"}, "the highest saddle, in r²SCAN": {"on a hop in which": "an atom of Al moves 2.86 Å", "that atom's nearest atoms' distances, Å": {"Rh": [2.29, 2.29, 2.29, 2.29]}, "guest's nearest atoms' distances, Å": {"Rh": [2.56, 2.56, 2.57, 2.57, 2.61, 2.61, 2.63, 2.63], "Al": [2.97, 3.0, 3.01, 3.01, 3.03, 3.3]}, "guest's Bader charge, e": 0.59, "guest's Bader volume, Å³": 11.2, "guest's moment, μB": 0.0, "relaxation volume, Å³": 1.2, "atoms around the guest (x y z from it, Å)": "Rh 1.49 -1.44 1.51; Rh 1.49 -1.44 -1.51; Rh -1.50 -1.32 1.62; Rh -1.50 -1.32 -1.62; Rh 1.49 1.55 -1.49; Rh 1.49 1.55 1.49; Rh -1.50 1.56 -1.49; Rh -1.50 1.56 1.49; Al 2.97 0.03 0.00; Al -3.00 0.01 0.00; Al 0.03 0.07 -3.01; Al 0.03 0.07 3.01; Al 0.00 3.03 0.00; Al -1.48 -2.95 0.00"}, "path": {"about": "Energies here are r²SCAN's with the quicker settings, over form A, which is the lowest with the final ones. These hops can be repeated without end, and each round advances the guest by 2.11 Å along [1 1 0] on average.", "forms": {"A": {"energy, eV": 0.0, "form": "The guest is on a site of Al, 0.08 Å from its centre. Empty site: Al (2.9 Å from the guest)."}, "B": {"energy, eV": 0.11, "form": "The guest is on a site of Al, 0.02 Å from its centre. Empty site: Al (4.2 Å from the guest)."}}, "hops": [{"from": "A", "to": "B", "in which": "an atom of Al moves 2.86 Å", "top, eV": 2.21}, {"from": "B", "to": "A", "in which": "an atom of Al moves 2.86 Å", "top, eV": 2.21}, {"from": "A", "to": "A", "in which": "the guest moves 2.82 Å", "top, eV": 1.81}]}, "run_times": ["r²SCAN relaxation of the perfect supercell, in our DFT code (108 atoms): 87 s on 16 vCPUs (AMD EPYC).", "r²SCAN single points at the full cutoff, on the fine mesh with a search for lower electronic states, and on the coarse mesh, in our DFT code, 6 runs (107 to 108 atoms): 44 to 66 s each on one H100.", "single points in PBEsol, RPBE, optB86b-vdW, in our DFT code, 4 runs (107 to 108 atoms): 9 to 17 s each on one H100.", "relaxations of a reference crystal or molecule in each functional, in our DFT code, 8 runs (1 to 8 atoms): 5 to 183 s each on 8 vCPUs (AMD EPYC).", "a search for forms and paths with the learned potential PET-OMat-S 1.0, which only proposes structures (107 atoms): 442 s on 8 vCPUs (AMD EPYC).", "a stretch of the search for the lowest path, which is many r²SCAN relaxations and elastic bands, in our DFT code (107 atoms): 40 s on one H100.", "a search for single sites' forms with the learned potential PET-OMat-S 1.0, which only proposes structures, 2 runs (107 to 108 atoms): 30 to 154 s each on 4 vCPUs (AMD EPYC, Intel Xeon).", "r²SCAN relaxations of one site, in our DFT code, 2 runs (107 to 108 atoms): 55 to 57 s each on 8 vCPUs (AMD EPYC, AMD EPYC 9755)."]}